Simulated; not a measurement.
{"formula": "KLu(CO3)2", "space_group": "C2/c", "property": "spin–orbit splittings at the band edges", "method": {"name": "r²SCAN with spin–orbit coupling", "program": "dft", "known_error": "In our tests on 11 semiconductors with no atom heavier than tellurium, r²SCAN's split-off energies were typically 5% under the measured ones (in Carrier and Wei, arXiv:cond-mat/0403409), while its gaps are usually too narrow, and its spin splittings have had only one test against measurement (Sakano et al., arXiv:1205.3005)."}, "notes": ["The bands, and so the gap, were made self-consistent with spin–orbit coupling, with no atom moved.", "The crystal has an inversion, which with time reversal keeps every level twofold, so no band's spins are split.", "r²SCAN puts lutetium's filled 4f level too high, so it may form the valence top here or mix into it, where a real crystal's doesn't.", "Coordinates of k are in the reciprocal axes of the conventional cell.", "The remaining notes are on the crystal's structure and ground state.", "The gap in r²SCAN is typically 20 to 30% too narrow, by our tests."], "structure": {"cell": {"a": 8.33, "b": 9.412, "c": 6.841, "beta": 110.12}, "sites": [["K", "4e", 0, 0.1202, 0.25], ["Lu", "4e", 0, 0.5926, 0.25], ["C", "8f", 0.2294, 0.374, 0.2506], ["O", "8f", 0.0813, 0.3811, 0.1008], ["O", "8f", 0.173, 0.2317, 0.7301], ["O", "8f", 0.2351, 0.022, 0.6206]], "relaxed_in": "r²SCAN", "starting_structure": "a calculated one from the Materials Project"}, "values": {"r²SCAN_gap_without_the_coupling_eV": 5.11, "r²SCAN_gap_with_the_coupling_eV": 5.11, "valence_top_at": "near k = (0.67, 0, 0.21)", "conduction_bottom_at": "zone-boundary point k = (0, 1, 0)", "valence_spin_splitting_meV": 0, "valence_spin_splitting_coefficient_α_eV_Å": 0, "conduction_spin_splitting_meV": 0, "conduction_spin_splitting_coefficient_α_eV_Å": 0}, "ground_state": {"method": "r²SCAN", "program": "dft", "energy_above_hull_meV_per_atom": 0, "magnetic_order": "none"}, "notes_on_the_results": {"notes": ["Without the coupling, neither edge is a threefold level that lies clear of the other bands, so no split-off energy is given."]}, "run_times": {"this_property": ["r²SCAN+SOC single point with band energies (20 atoms, 45 k-points, with a search for the band edges over many further k-points): 18 s on 16 vCPUs (AMD EPYC)."]}}